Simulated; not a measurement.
{"formula": "Nb2Ni3Ge", "space_group": "P6_3/mmc", "property": "Bader charges", "method": {"name": "r²SCAN, with Bader's analysis of the density", "program": "our DFT code", "known_error": "In our tests on over 100 crystals, our DFT code's and VASP's mean charges of an element differed by 0.01 e in the median, and by about 0.3 e at most, in perchlorates, where our DFT code's match a calculation with all the electrons."}, "notes": ["A Bader charge is not an oxidation state: in a salt it's usually smaller, and in an alloy it also counts how the atoms share the space.", "Our own script averages the atoms' charges, and gives any maximum of the density on a bond between two like atoms of a non-metal or metalloid to those atoms.", "Electrons between the atoms, as in an electride, count as an atom's unless the density has a maximum there.", "The remaining notes are on the crystal's structure and ground state.", "r²SCAN can give a metal moments that are too large, or that the real one lacks, and can choose the wrong order."], "structure": {"cell": {"a": 4.885, "c": 7.726}, "sites": [["Nb", "4f", "1/3", "2/3", 0.0642], ["Ni", "6h", 0.8293, 0.6586, 0.25], ["Ge", "2a", 0, 0, 0]], "relaxed_in": "r²SCAN", "starting_structure": "a calculated one from the Materials Project"}, "values": {"mean_charges_e": {"Nb": 0.98, "Ni": -0.51, "Ge": -0.44}, "mean_basin_volumes_Å3": {"Nb": 14.3, "Ni": 12.2, "Ge": 14.4}}, "ground_state": {"method": "r²SCAN", "program": "our DFT code", "energy_above_hull_meV_per_atom": 26, "magnetic_order": "ferromagnetic"}, "run_times": {"this_property": ["Our DFT code, r²SCAN single point with Bader charges (12 atoms, 700 k-points, spin-polarised): 34 s on 16 vCPUs (AMD EPYC)."]}}